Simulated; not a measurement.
{"formula": "InAs", "space_group": "F-43m", "property": "a U for most anions' p and metals' d shells, and the gap", "method": {"name": "ACBN0, starting from the crystal as relaxed in r²SCAN+rVV10", "program": "Octopus 16.4; Quantum ESPRESSO 7.5", "run_in": "PBEsol+U by ACBN0", "as_run": ["Octopus calculated a U, less its J, for each shell below, from its own orbitals and occupations by ACBN0, self-consistently in PBEsol, without spin or spin–orbit coupling and with no atom moved."], "by_quantity": ["band gap: PBEsol with ACBN0's U's"], "in_general": "ACBN0 gives most anions' p shells and most metals' filled or filling d shells a U, from their Hartree–Fock energy, self-consistently in PBEsol without spin–orbit coupling. Its orbitals aren't orthogonalised, which can change gaps by 1 eV. A magnet starts from its ground state's order, and its orbitals' states aren't searched. On 67 crystals, four magnetic, our tests missed measured gaps by 0.5 eV on average, and by up to 2.4. Octopus calculates the U's and the bands, and Quantum ESPRESSO checks the gap with the same U's. Our own scripts read the gaps from them."}, "notes": ["Octopus calculated a U, less its J, for each shell below, from its own orbitals and occupations by ACBN0, self-consistently in PBEsol, without spin or spin–orbit coupling and with no atom moved.", "Hubbard U: In 4d 16.05 and As 4p 3.82 eV. No other shell gets one. A state counts towards a U by its share on that shell, so the U is smaller, often by half, where the shell's band mixes with another.", "The band edges were sought on the k-mesh, and at the ground state's own edges and nearest valleys."], "values": {"band_gap_by_ACBN0_in_eV": 0.48, "mean_U_of_the_most_electronegative_anion's_p_shell_by_ACBN0_in_eV": 3.8}, "structure": {"cell": {"a": 6.083}, "sites": [["In", "4a", 0, 0, 0], ["As", "4c", 0.25, 0.25, 0.25]], "relaxed_in": "r²SCAN+rVV10", "starting_structure": "a measured one from the Crystallography Open Database"}, "notes_on_the_results": {"notes": ["Band gap: those U's give 0.48 eV (Quantum ESPRESSO, which checks it, gives 0.51 eV). It is direct."]}, "run_times": {"this_calculation": ["Octopus, PBEsol ACBN0 self-consistent DFT+U ground state with a second run without U (2 atoms, 4×4×4 k-mesh, 26×26×26 real-space grid): 6.2 min on 16 vCPUs (Intel Xeon)."]}}